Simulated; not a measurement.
{"formula": "In5As3S3", "space_group": "Pmm2", "property": "Seebeck coefficient against doping and temperature", "of": {"carriers": "electrons"}, "method": {"name": "Boltzmann equation at a constant relaxation time, on r²SCAN's bands with spin–orbit coupling and without rVV10", "program": "The DFT code and BoltzTraP2 26.3.1", "known_error": "In our tests on 18 doped crystals with gaps under 1 eV in r²SCAN, it missed 76 measured coefficients by 24 μV/K in the median, and nine in ten by under 100. Our checks add no k-points between the lines that a note describes, so a value can occasionally be off by several times what they show, above all where many bands cross near an edge, as in a supercell."}, "notes": ["Each mass is that of one parabolic band with as many electrons and the same conductivity or Seebeck coefficient. Those are of the electrons alone, and count the undoped crystal's own among them.", "The values without an axis are for grains of all orientations side by side.", "While one sign of carrier conducts, the coefficient depends on how the relaxation time changes with energy, and not on its length. The second set of values has scattering in proportion to the density of states, which in doped crystals missed measurements by more, nearly always falling short, and sometimes had the wrong sign.", "The highest power factor is sought among the dopings of 10¹⁷ to 10²¹ per cm³ that give the coefficient the carriers' own sign, and leave the Fermi level within 0.5 eV of the gap.", "Doping only moves the Fermi level in the static crystal's bands, which is crude at 10²¹ per cm³. Phonon drag and polarons are left out, and whether the crystal can be so doped or so heated isn't calculated."], "caution": "Some of these results are doubtful; see the notes after them.", "structure": {"cell": {"a": 4.167, "b": 12.451, "c": 5.933}, "sites": [["In", "1a", 0, 0, 0], ["In", "2g", 0, 0.3485, 0.0274], ["In", "2h", 0.5, 0.1768, 0.5052], ["As", "1c", 0.5, 0, 0.2634], ["As", "2g", 0, 0.1779, 0.7669], ["S", "1b", 0, 0.5, 0.7775], ["S", "2h", 0.5, 0.3461, 0.2776]], "relaxed_in": "r²SCAN+rVV10", "starting_structure": "a calculated one, made by putting other elements into a structure from the Materials Project or the Crystallography Open Database and relaxing it with the learned potential PET-OMat"}, "values": {"net_doping_per_cm3": [1e+18, 1e+19, 1e+20, 1e+21], "seebeck_coefficient_microvolt_per_K": {"300 K": [-217, -75, -23, null], "600 K": [-310, -138, -47, null], "900 K": [-330, -188, -71, null]}, "seebeck_coefficient_with_scattering_by_density_of_states_microvolt_per_K": {"300 K": [-166, -37, 0, null], "600 K": [-248, -81, -2, null], "900 K": [-290, -120, -8, null]}, "seebeck_coefficient_by_axis_microvolt_per_K": {"a": {"300 K": [-216, -74, -24, null], "600 K": [-307, -136, -49, null], "900 K": [-295, -186, -75, null]}, "b": {"300 K": [-218, -75, -20, null], "600 K": [-309, -137, -38, null], "900 K": [-358, -184, -55, null]}, "c": {"300 K": [-219, -77, -25, null], "600 K": [-313, -142, -51, null], "900 K": [-352, -192, -77, null]}}, "conductivity_over_relaxation_time_1e18_per_ohm_m_s": {"300 K": [0.23, 2.0, 12, null], "600 K": [0.21, 1.8, 12, null], "900 K": [0.21, 1.7, 11, null]}, "conductivity_over_relaxation_time_by_axis_1e18_per_ohm_m_s": {"a": {"300 K": [0.29, 2.4, 14, null], "600 K": [0.25, 2.2, 14, null], "900 K": [0.26, 2.0, 14, null]}, "b": {"300 K": [0.19, 1.7, 9.3, null], "600 K": [0.17, 1.5, 8.9, null], "900 K": [0.17, 1.4, 8.4, null]}, "c": {"300 K": [0.21, 1.8, 12, null], "600 K": [0.19, 1.7, 12, null], "900 K": [0.19, 1.6, 11, null]}}, "undoped_seebeck_coefficient_microvolt_per_K": {"600 K": -238, "900 K": -194}, "undoped_seebeck_coefficient_with_scattering_by_density_of_states_microvolt_per_K": {"600 K": -539, "900 K": -363}, "undoped_seebeck_coefficient_by_axis_microvolt_per_K": {"a": {"600 K": 9, "900 K": -17}, "b": {"600 K": -639, "900 K": -453}, "c": {"600 K": -434, "900 K": -331}}, "undoped_conductivity_over_relaxation_time_1e18_per_ohm_m_s": {"600 K": 0.0058, "900 K": 0.082}, "undoped_conductivity_over_relaxation_time_by_axis_1e18_per_ohm_m_s": {"a": {"600 K": 0.0093, "900 K": 0.13}, "b": {"600 K": 0.0035, "900 K": 0.052}, "c": {"600 K": 0.0045, "900 K": 0.067}}, "undoped_carriers_of_each_sign_per_cm3": {"600 K": 2e+16, "900 K": 3.4e+17}, "fermi_level_above_the_conduction_band_bottom_eV": {"300 K": [0.01, 0.13, 0.46, null], "600 K": [-0.05, 0.11, 0.45, null], "900 K": [-0.13, 0.07, 0.43, null]}, "conductivity_mass_in_electron_masses": {"300 K": [0.12, 0.14, 0.24, null], "600 K": [0.14, 0.15, 0.24, null], "900 K": [0.16, 0.17, 0.25, null]}, "seebeck_mass_in_electron_masses": {"300 K": [0.11, 0.12, 0.17, null], "600 K": [0.12, 0.13, 0.17, null], "900 K": [0.13, 0.13, 0.17, null]}, "highest_power_factor_over_relaxation_time_1e10_W_per_m_K2_s": {"300 K": 1.3, "600 K": 3.5, "900 K": 6.3}, "doping_at_that_power_factor_per_cm3": {"300 K": 3e+18, "600 K": 1e+19, "900 K": 2e+19}, "seebeck_coefficient_at_that_power_factor_microvolt_per_K": {"300 K": -138, "600 K": -136, "900 K": -134}, "gap_of_these_bands_eV": 0.66}, "ground_state": {"method": "r²SCAN+rVV10", "program": "dft", "energy_above_hull_meV_per_atom": 55, "magnetic_order": "none"}, "notes_on_the_results": {"notes": ["The undoped crystal's own electrons and holes change the coefficient by 10 μV/K or more up to 10¹⁸ per cm³ at 900 K, and the second set's often at heavier doping and lower temperature too. Those values hang on the gap, and on giving electrons and holes the same relaxation time. r²SCAN usually makes a gap too narrow. HSE06 gives these bands a gap of 0.98 eV.", "The bands have a gap of 0.66 eV, against a gap of 0.68 eV without spin–orbit coupling.", "The sums count the calculated bands' states within 1.2 eV of the band edges, with BoltzTraP2's limit on the Fermi function's argument (fd._FD_XMAX) set to 60. For the second set, our script finds the mean squared velocity at each energy in bins of 0.005 meV, on up to eight randomly shifted k-meshes.", "BoltzTraP2 interpolated the bands from 266 k-points that symmetry leaves distinct, and misses further points near the edges by about 1 meV. The crystal's lattice planes lie up to 12.5 Å apart, so each k-point near a band edge was put on a line of 12 across the zone, at right angles to those planes. As a check, the sums were repeated with lines of half as many, and with a Fourier series that is smoother from one line to the next, each time with other random shifts. That changes the given tables of Seebeck coefficients and conductivities by 1% or less, with a coefficient's size taken as at least 86 μV/K and at most 500.", "The undoped values hang on the gap, and the coefficient above all on the assumption that electrons and holes have the same relaxation time. At 600 K they hold only for a perfect crystal, since a real one's defects can outnumber so few carriers. At 300 K so few carriers cross the gap that they aren't given.", "A null Seebeck coefficient at one doping is where the Fermi level would lie over 0.5 eV beyond the gap, which wasn't calculated.", "The remaining notes are on the crystal's structure and ground state.", "At its size, the gap in r²SCAN+rVV10 is typically 20 to 40% too narrow, by our tests, and can be under half the real one."]}, "run_times": {"this_property": ["r²SCAN single point, 2 runs (11 atoms): 13 s (32 k-points) and 29 s (150 k-points) on 4 vCPUs (AMD EPYC).", "r²SCAN single point with band energies (11 atoms, 72 k-points, bands at 111 k-points): 17 s on 16 vCPUs (AMD EPYC).", "r²SCAN single point with band energies (11 atoms, 72 k-points, bands at 15 k-points): 14 s on 4 vCPUs (AMD EPYC).", "r²SCAN+SOC single point with band energies, 5 runs (11 atoms, 64 k-points): from 36 s (bands at 29 k-points) to 1.9 min (bands at 133 k-points) on 16 vCPUs, summing to 4.8 min.", "BoltzTraP2, band interpolation and Boltzmann transport, 3 runs (11 atoms, 14 bands): from 19 s to 28 s (both of those: 266 irreducible k-points) on 4 vCPUs (AMD EPYC), summing to 72 s.", "Together these used 89 vCPU-minutes."]}}